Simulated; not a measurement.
{"subject": "A step of wet etching: the Zn–O bond of Zn(OH)(H₂O)₂–OZn(OH)(H₂O)₂, attacked in water by HO₂⁻, keeping its O–O bond, with 3 further water molecules", "context": "The cluster is a free molecule that stands for one site of an oxide of In, Ga, Zn or Sn, such as IGZO or ITO, with no lattice to hold it. A metal starts with at most four neighbours here, fewer than it has in many solids, and so may react far more easily than its film. Its levels include its uptake of water, which is taken to be fast, so they aren't like for like with a nonmetal's. It can take up only the case's own few waters, which it shares with any second metal, so it may still have too few. The etchant is met in the SC-1 clean. Clusters and etchants are crossed systematically, so this needn't be a workable etch, and one step's rate isn't a film's etch rate.", "cluster_smiles": "[OH][Zn](<-[OH2])(<-[OH2])[O:2][Zn:1]([OH])(<-[OH2])<-[OH2]", "etchant_smiles": "[O-:3]O", "numbered_atoms": "1 is the centre, 2 leaves it, and 3 or an atom like it attacks. Protons on N, O, S and halogens are free to move, so the names are of the starting forms.", "total_charge": -1, "method": {"search": "A learned potential (OrbMol-v2), with a correction for the solvent that we fitted to DFT, searched at random for the complexes, intermediates and saddles, with protons passing directly or by way of the other molecules. It kept only paths on which the named etchant breaks the named bond, though a water may bind the centre too, and which leave the cluster's other bonds whole. So an attack by another of the molecules, on another bond or on a capping group may be faster. It also left out structures with a further bridge to a metal, which can be much lower. Most of that search ran on a quicker network that we taught to copy the potential, which then refined the lowest. A second search tried more of the waters on each metal, and other ways of sharing them and their protons, at the minima and saddles of the likelier paths, and a third did so again at those that then seemed to decide the barrier. DFT converged those that seemed clearly lower, and ωB97M-V chose among them. B3LYP-D4 binds each of a metal's ligands about 10 kJ/mol more weakly than ωB97M-V. That, and its liking for H₃O⁺, were then allowed for in choosing those forms, the paths and the side wells. All structures are closed shells, so no path by way of radicals, or of the solid's own electrons and holes, was searched.", "structures_and_vibrations": "B3LYP-D4 in PySCF, in a C-PCM continuum of water with SMD's radii (but at least 2 Å for metals), then converged the lowest candidates, followed each saddle downhill to both its ends by relaxations in short steps, and gave the vibrations, by differences of its forces. Its basis is def2-SVP on H to F, and def2-TZVP on heavier atoms without the main groups' f functions, with diffuse functions on N, chalcogens and halogens. Every structure, vibration and energy here is from DFT or beyond. ", "energies": "Final energies are single points by PySCF, in the def2-TZVPD basis with density fitting, in SMD's continuum of water at 25 °C, with SMD18's radii for Br and I and at least 2 Å for each metal. Elements past Kr have def2's scalar-relativistic core potentials, and there is no other relativity, no spin–orbit coupling and no counterpoise correction. The second continuum is C-PCM, with 1.2 times the van der Waals radii (1.32 Å for H, and at least 2.4 Å for metals) and no surface tensions. The values in a vacuum are on the same structures. There most ions with two or more negative charges don't bind their last electrons, which only the basis holds in. CCSD(T) is a composite estimate of its basis limit in a vacuum, with ωB97M-V's solvation energy added: Hartree–Fock in quadruple zeta, MP2's correlation extrapolated from triple and quadruple zeta (both by PySCF), and Psi4's DLPNO-CCSD(T) less its local MP2 in triple zeta, with its normal cut-offs, but for a tight one on pairs and looser ones on triples. The bases are jun-cc-pV(n+d)Z for H, B to F and Al to Cl, cc-pwCVnZ for the d block, and aug-cc-pwCVnZ less its highest diffuse shell for the heavier p block, with core potentials from Cu on. The d block's outer cores and the heavier p block's d shells are correlated, and other cores are frozen. On 14 small reactions of ours, the local approximation was 0.014 eV (0.6% of their mean size) from canonical CCSD(T) on average, and at most 0.04 eV (3%), and bound every complex a little too weakly.", "charges_and_bond_orders": "Charges, Wiberg's bond orders (both in intrinsic atomic orbitals) and frontier levels are ωB97M-V's in SMD. Atoms are numbered by their lines in that point's own structure, and angles are in degrees.", "free_energies": "A free energy adds to each method's energy the zero-point and thermal terms of a rigid rotor and harmonic oscillator, with Grimme's free-rotor entropy for soft modes, at 1 mol/L. Each state is the lowest arrangement that was found for it, with no symmetry number or entropy of conformers, so values are for one bond. Changes of conformer and of hydrogen bonds, the moves of protons away from an intermediate's centre or within the reactants' and products' complexes, and a metal's uptake of water are all taken to be fast.", "barriers_and_rates": "The barrier is the largest rise in free energy along the path, from the separate reactants, their complex, or any intermediate that is reached before that rise's top. B3LYP-D4, with estimated thermal terms, judges which minima off the path are so reached. But where such a minimum seemed deep enough to raise the barrier, and its way in lay within about 30 kJ/mol of that top, ωB97M-V at 25 °C settles it for all methods. Every method's barrier is along the path that is lowest by ωB97M-V, which needn't be its own lowest. Rates are Eyring's, with no tunnelling or recrossing. The continuum is that of pure water at 25 °C at every temperature, which is a rough stand-in for a hot or concentrated bath, and its own entropy is counted in the energy. Bringing molecules together costs a gas's entropy here, so a barrier from the separate reactants probably grows too fast with temperature, by roughly 15 kJ/mol in 100 K, and these rates give no reliable activation energy."}, "known_errors": "These calculations missed their check against measurements, in every method. On 31 measured rates of molecules in water, ωB97M-V's barriers are 13 kJ/mol (17%) off on average, which is over a hundredfold in rate. It orders 49 of 53 clearly different pairs of molecules' rates rightly, but its differences are about as far off as the measured ones are large. Against 19 etch rates of Si, Ge and their compounds, each taken as one site's barrier, it's 27 kJ/mol (30%) off, and orders only 16 of 21 clear pairs rightly, so it doesn't predict selectivities. Its 22 activation energies are 30 kJ/mol (51%) too low on average. No molecule tested an oxidation, fluoride's attack on Si, or any bond of Si or Ge but Si–O, and nothing tested HfO₂, ZrO₂, a low-k film or any III–V compound but AlN. For metals, ωB97M-V's barriers are 15 kJ/mol (29%) too low on average for eight exchanges on dissolved Al and Ga. Against nine etch rates of metals' oxides they are 44 (54%) too low, and order only 8 of 14 clear pairs rightly. In our own tests, three new searches in place of the one, with an earlier and less thorough way of following them up, moved 102 barriers by 4 kJ/mol (6%) on average, 13 of them by over 10, and by at most 26. Converging and vibrating the structures again in a triple-zeta basis on every atom moved 21 smaller cases' barriers by 1.2 kJ/mol (1.4%) on average, and by at most 4. The forces leave out the grid's response. Adding it, on a finer grid, moved 34 structures' free energies by 0.3 kJ/mol on average (0.4% of a typical barrier), and by at most 3.", "separate_reactants": {"about": "The zero of every level is the cluster alone at 1 mol/L, and the etchant together with its waters at 1 mol/L, each in the continuum. The cluster's form has OH(Zn) and OH(Zn)(Zn) in place of the named form's O(Zn)(Zn) and OH₂(Zn), since none was found that is clearly lower by ωB97M-V. Its metal has taken up no more water there, so the other levels include any that it then binds. The etchant's waters are arranged as in a further search, for forms with fewer hydrogen bonds, whose softer vibrations lower the free energy. ", "cluster": {"centre": "Zn6", "centre's_charge": 1.54, "centre's_neighbours": [{"atoms": "Zn6–O5", "group": "OH(Zn), which leaves", "length_ang": 2.0, "bond_order": 0.16, "charge": -1.17, "hydrogen_bonds_accepted": 0}, {"atoms": "Zn6–O7", "group": "OH", "length_ang": 1.952, "bond_order": 0.21, "charge": -1.08, "hydrogen_bonds_accepted": 1, "angle_from_the_leaving_atom": 105}, {"atoms": "Zn6–O8", "group": "OH₂", "length_ang": 2.078, "bond_order": 0.12, "charge": -0.81, "hydrogen_bonds_accepted": 0, "angle_from_the_leaving_atom": 111}, {"atoms": "Zn6–O9", "group": "OH", "length_ang": 1.949, "bond_order": 0.21, "charge": -1.08, "hydrogen_bonds_accepted": 1, "angle_from_the_leaving_atom": 101}], "highest_filled_eV": -10.229, "lowest_empty_eV": 0.43, "imaginary_modes_counted_as_real_per_cm": ["68i"]}, "etchant_with_its_waters": {"molecules": "HO₂⁻ + 3 H₂O", "highest_filled_eV": -8.871, "imaginary_modes_counted_as_real_per_cm": ["54i"]}}, "mechanism": "binding first: the metal takes a new group, beside its waters or in place of one, and the bond breaks afterwards", "lowest_path_found": [{"point": "the reactants' complex", "molecules": "Zn₂H₉O₇⁻ + H₂O₂ + 3 H₂O", "free_energy_at_25_C_kJ_per_mol": {"ωB97M-V": -19.0, "PBE0-D3(BJ)": -26.7, "r²SCAN-D4": -30.3, "LC-ωPBE-D3(BJ)": -15.9, "ωB97M-V in C-PCM": -43.7}, "energy_without_thermal_terms_by_ωB97M-V_kJ_per_mol": -108.6, "centre": "Zn6", "centre's_charge": 1.53, "centre's_neighbours": [{"atoms": "Zn6–O5", "group": "OH(Zn), which leaves", "length_ang": 1.997, "bond_order": 0.16, "charge": -1.19, "hydrogen_bonds_accepted": 0}, {"atoms": "Zn6–O7", "group": "OH₂", "length_ang": 2.066, "bond_order": 0.14, "charge": -0.88, "hydrogen_bonds_accepted": 0, "angle_from_the_leaving_atom": 96}, {"atoms": "Zn6–O8", "group": "OH", "length_ang": 1.967, "bond_order": 0.19, "charge": -1.04, "hydrogen_bonds_accepted": 2, "angle_from_the_leaving_atom": 106}, {"atoms": "Zn6–O13", "group": "OH", "length_ang": 1.941, "bond_order": 0.22, "charge": -1.09, "hydrogen_bonds_accepted": 1, "angle_from_the_leaving_atom": 112}]}, {"point": "saddle 1", "what": "Between the two ends of its descents, Zn6–O10 forms and H17 moves from O10 to O1.", "unstable_mode_per_cm": "652i", "that_mode_mostly_changes": ["O10–H17", "O1–H17"], "free_energy_at_25_C_kJ_per_mol": {"ωB97M-V": -16.0, "PBE0-D3(BJ)": -17.9, "r²SCAN-D4": -32.4, "LC-ωPBE-D3(BJ)": -10.1, "ωB97M-V in C-PCM": -34.1}, "energy_without_thermal_terms_by_ωB97M-V_kJ_per_mol": -99.6, "note": "By ωB97M-V, with the thermal terms, it lies under a neighbouring minimum, and so is no barrier from that side.", "centre": "Zn6", "centre's_charge": 1.54, "centre's_neighbours": [{"atoms": "Zn6–O5", "group": "OH(Zn), which leaves", "length_ang": 2.003, "bond_order": 0.17, "charge": -1.1, "hydrogen_bonds_accepted": 1}, {"atoms": "Zn6–O7", "group": "OH", "length_ang": 1.953, "bond_order": 0.22, "charge": -1.12, "hydrogen_bonds_accepted": 1, "angle_from_the_leaving_atom": 122}, {"atoms": "Zn6–O8", "group": "OH₂", "length_ang": 2.091, "bond_order": 0.13, "charge": -0.86, "hydrogen_bonds_accepted": 0, "angle_from_the_leaving_atom": 111}, {"atoms": "Zn6–O9", "group": "OH₂", "length_ang": 2.181, "bond_order": 0.1, "charge": -0.84, "hydrogen_bonds_accepted": 0, "angle_from_the_leaving_atom": 89}, {"atoms": "Zn6–O10", "group": "O(O)", "length_ang": 2.227, "bond_order": 0.09, "charge": -0.59, "hydrogen_bonds_accepted": 1, "angle_from_the_leaving_atom": 91}], "other_changing_bonds": [{"atoms": "O1–H17", "length_ang": 1.208, "bond_order": 0.44}, {"atoms": "O10–H17", "length_ang": 1.218, "bond_order": 0.42}]}, {"point": "intermediate 1", "what": "an intermediate with the bond whole, and a new group other than water on the metal", "molecules": "Zn₂H₉O₈⁻ + 4 H₂O", "free_energy_at_25_C_kJ_per_mol": {"ωB97M-V": -14.2, "PBE0-D3(BJ)": -19.7, "r²SCAN-D4": -25.4, "LC-ωPBE-D3(BJ)": -9.5, "ωB97M-V in C-PCM": -30.7}, "energy_without_thermal_terms_by_ωB97M-V_kJ_per_mol": -106.7, "centre": "Zn6", "centre's_charge": 1.54, "centre's_neighbours": [{"atoms": "Zn6–O5", "group": "OH(Zn), which leaves", "length_ang": 2.009, "bond_order": 0.15, "charge": -1.1, "hydrogen_bonds_accepted": 1}, {"atoms": "Zn6–O7", "group": "OH₂", "length_ang": 2.056, "bond_order": 0.14, "charge": -0.85, "hydrogen_bonds_accepted": 0, "angle_from_the_leaving_atom": 101}, {"atoms": "Zn6–O8", "group": "OH", "length_ang": 1.937, "bond_order": 0.22, "charge": -1.11, "hydrogen_bonds_accepted": 1, "angle_from_the_leaving_atom": 107}, {"atoms": "Zn6–O11", "group": "O(O)", "length_ang": 1.994, "bond_order": 0.18, "charge": -0.72, "hydrogen_bonds_accepted": 1, "angle_from_the_leaving_atom": 109}]}, {"point": "saddle 2", "what": "Between the two ends of its descents, Zn6–O5 breaks.", "unstable_mode_per_cm": "64i", "that_mode_mostly_changes": ["O5–Zn6"], "free_energy_at_25_C_kJ_per_mol": {"ωB97M-V": 9.4, "PBE0-D3(BJ)": 5.8, "r²SCAN-D4": -2.7, "LC-ωPBE-D3(BJ)": 14.7, "ωB97M-V in C-PCM": -5.3}, "energy_without_thermal_terms_by_ωB97M-V_kJ_per_mol": -75.1, "centre": "Zn6", "centre's_charge": 1.53, "centre's_neighbours": [{"atoms": "Zn6–O5", "group": "OH(Zn), which leaves", "length_ang": 2.856, "bond_order": 0, "charge": -1.1, "hydrogen_bonds_accepted": 1}, {"atoms": "Zn6–O7", "group": "OH", "length_ang": 1.953, "bond_order": 0.2, "charge": -1.01, "hydrogen_bonds_accepted": 2, "angle_from_the_leaving_atom": 80}, {"atoms": "Zn6–O8", "group": "OH₂", "length_ang": 2.167, "bond_order": 0.1, "charge": -0.83, "hydrogen_bonds_accepted": 0, "angle_from_the_leaving_atom": 163}, {"atoms": "Zn6–O9", "group": "OH", "length_ang": 1.953, "bond_order": 0.21, "charge": -1.07, "hydrogen_bonds_accepted": 1, "angle_from_the_leaving_atom": 92}, {"atoms": "Zn6–O10", "group": "O(O)", "length_ang": 2.001, "bond_order": 0.18, "charge": -0.65, "hydrogen_bonds_accepted": 2, "angle_from_the_leaving_atom": 75}]}, {"point": "the products' complex", "molecules": "ZnH₄O₅²⁻ + ZnH₇O₄⁺ + 3 H₂O", "free_energy_at_25_C_kJ_per_mol": {"ωB97M-V": 0.8, "PBE0-D3(BJ)": -8.7, "r²SCAN-D4": -14.4, "LC-ωPBE-D3(BJ)": 3.2, "ωB97M-V in C-PCM": -14.5}, "energy_without_thermal_terms_by_ωB97M-V_kJ_per_mol": -89.8, "centre": "Zn6", "centre's_charge": 1.53, "centre's_neighbours": [{"atoms": "Zn6–O5", "group": "OH₂(Zn), which leaves", "length_ang": 3.601, "bond_order": 0, "charge": -0.88, "hydrogen_bonds_accepted": 0}, {"atoms": "Zn6–O7", "group": "OH", "length_ang": 1.98, "bond_order": 0.19, "charge": -1.01, "hydrogen_bonds_accepted": 2}, {"atoms": "Zn6–O8", "group": "OH", "length_ang": 1.969, "bond_order": 0.2, "charge": -1.02, "hydrogen_bonds_accepted": 2}, {"atoms": "Zn6–O9", "group": "OH", "length_ang": 1.963, "bond_order": 0.21, "charge": -1.14, "hydrogen_bonds_accepted": 1}, {"atoms": "Zn6–O11", "group": "O(O)", "length_ang": 2.065, "bond_order": 0.13, "charge": -0.64, "hydrogen_bonds_accepted": 2}]}], "barrier": {"at_25_C_kJ_per_mol": {"ωB97M-V": 28.4, "PBE0-D3(BJ)": 32.5, "r²SCAN-D4": 27.6, "LC-ωPBE-D3(BJ)": 30.6, "ωB97M-V in C-PCM": 38.4}, "range_over_the_methods_kJ_per_mol": 10.8, "that_range_as_percent_of_ωB97M-V's_barrier": 38, "by_ωB97M-V_it_runs": "from the reactants' complex to saddle 2", "its_parts_by_ωB97M-V_kJ_per_mol": {"energy_in_a_vacuum": 49.1, "the_continuum": -15.7, "zero_point_energy": -4.1, "thermal_enthalpy": 0.7, "minus_T_times_entropy": -1.6}, "the_same_rise_by_the_structures'_B3LYP-D4_kJ_per_mol": 29.7}, "rates": [{"celsius": 25, "barrier_by_ωB97M-V_kJ_per_mol": 28.4, "log10_of_the_rate_per_second_with_1_mol_per_L_of_etchant": {"ωB97M-V": 7.8, "PBE0-D3(BJ)": 7.1, "r²SCAN-D4": 8.0, "LC-ωPBE-D3(BJ)": 7.4, "ωB97M-V in C-PCM": 6.1}}, {"celsius": 80, "barrier_by_ωB97M-V_kJ_per_mol": 28.3, "log10_of_the_rate_per_second_with_1_mol_per_L_of_etchant": {"ωB97M-V": 8.7, "PBE0-D3(BJ)": 8.1, "r²SCAN-D4": 8.8, "LC-ωPBE-D3(BJ)": 8.4, "ωB97M-V in C-PCM": 7.2}}], "ways_into_side_wells": [{"from": "intermediate 1", "to": "an intermediate with the bond whole, and a new group other than water on the metal", "point": "saddle 3", "what": "Between the two ends of its descents, H23 moves from O7 to O9 and H24 moves from O9 to O5.", "unstable_mode_per_cm": "1065i", "that_mode_mostly_changes": ["O9–H23", "O7–H23", "O9–H24", "O5–H24"], "free_energy_at_25_C_kJ_per_mol": {"ωB97M-V": 16.8, "PBE0-D3(BJ)": 2.1, "r²SCAN-D4": -8.7, "LC-ωPBE-D3(BJ)": 17.7, "ωB97M-V in C-PCM": -0.3}, "energy_without_thermal_terms_by_ωB97M-V_kJ_per_mol": -66.5, "centre": "Zn6", "centre's_charge": 1.54, "centre's_neighbours": [{"atoms": "Zn6–O5", "group": "OH₂(Zn), which leaves", "length_ang": 2.126, "bond_order": 0.1, "charge": -0.95, "hydrogen_bonds_accepted": 0}, {"atoms": "Zn6–O7", "group": "OH₂", "length_ang": 2.002, "bond_order": 0.18, "charge": -0.95, "hydrogen_bonds_accepted": 0, "angle_from_the_leaving_atom": 94}, {"atoms": "Zn6–O8", "group": "OH", "length_ang": 1.934, "bond_order": 0.23, "charge": -1.05, "hydrogen_bonds_accepted": 2, "angle_from_the_leaving_atom": 98}, {"atoms": "Zn6–O11", "group": "O(O)", "length_ang": 1.969, "bond_order": 0.2, "charge": -0.72, "hydrogen_bonds_accepted": 1, "angle_from_the_leaving_atom": 104}], "other_changing_bonds": [{"atoms": "O5–H24", "length_ang": 1.134, "bond_order": 0.5}, {"atoms": "O7–H23", "length_ang": 1.182, "bond_order": 0.46}, {"atoms": "O9–H23", "length_ang": 1.251, "bond_order": 0.4}, {"atoms": "O9–H24", "length_ang": 1.309, "bond_order": 0.35}]}], "net_reaction": {"about": "That bond's reaction with the neutral reagent, between separate molecules in the continuum with no explicit water, each at 1 mol/L but for water, which is pure. The form of [OH][Zn](<-[OH2])(<-[OH2])[O][Zn]([OH])(<-[OH2])<-[OH2] that is used has OH(Zn) and OH(Zn)(Zn) in place of the named form's O(Zn)(Zn) and OH₂(Zn), since none was found that is clearly lower by ωB97M-V. Against eight measured equilibria, ωB97M-V's net reactions are 28 kJ/mol (109%) too favourable for the four in which HF replaces a borate's OH, and 6 (47%) off on average for the rest.", "smiles": "OO + [OH][Zn](<-[OH2])(<-[OH2])[O][Zn]([OH])(<-[OH2])<-[OH2] >> O[O][Zn]([OH])(<-[OH2])<-[OH2] + [OH][Zn]([OH])(<-[OH2])<-[OH2]", "free_energy_at_25_C_kJ_per_mol": {"ωB97M-V": 54.6, "PBE0-D3(BJ)": 63.8, "r²SCAN-D4": 62.8, "LC-ωPBE-D3(BJ)": 62.0, "CCSD(T)": 48.3, "ωB97M-V in C-PCM": 76.6}, "energy_without_thermal_terms_by_ωB97M-V_kJ_per_mol": 77.5}, "other_saddles_or_held_points": {"about": "These are the structures' own B3LYP-D4 energies, with no thermal terms, above the reactants' complex. None is on the paths above.", "list": [{"between": ["the reactants' complex", "the products' complex"], "is_a_saddle": true, "energy_kJ_per_mol": 41.4, "changing_bonds_ang": ["O–Zn 3.16", "O–H 1.51", "Zn–O 3.25", "O–H 1.03"]}, {"between": ["the products' complex", "an intermediate with the bond whole, and a new group other than water on the metal"], "is_a_saddle": true, "energy_kJ_per_mol": 45.7, "changing_bonds_ang": ["O–Zn 3.02"]}]}, "starts_in_the_search": 9504, "series": ["Zn(OH)(H₂O)₂ bound to a metal through O, in which what changes is the group that leaves", "Zn(OH)(H₂O)₂–OZn(OH)(H₂O)₂ with each etchant"], "structures_ang": {"the separate cluster": ["O -0.605 -3.624 -0.699", "Zn -0.295 -1.828 -0.171", "O -1.988 -0.972 0.653", "O 0.930 -1.546 1.468", "O 0.403 -0.329 -1.268", "Zn 0.330 1.320 -0.140", "O -1.556 1.515 0.321", "O 0.944 2.981 -1.228", "O 1.636 0.887 1.240", "H 0.027 -3.891 -1.382", "H -2.810 -1.234 0.212", "H -1.909 0.059 0.555", "H 1.707 -2.126 1.479", "H 1.834 2.918 -1.614", "H -1.686 2.044 1.121", "H -0.098 -0.233 -2.091", "H 0.359 3.230 -1.963", "H 1.492 1.397 2.049", "H 1.285 -0.569 1.457"], "the reactants' complex": ["O -2.377 -0.863 -2.250", "Zn -1.749 0.298 -0.787", "O -2.840 1.642 0.080", "O -0.025 1.179 -1.583", "O -1.029 -1.077 0.448", "Zn 0.393 -2.136 -0.470", "O -0.816 -2.834 -1.993", "O 1.624 -0.811 -1.244", "O -1.298 2.715 1.886", "O 1.748 -1.943 2.810", "O 0.970 -0.737 2.626", "O 0.900 2.875 0.370", "O 1.220 -3.415 0.734", "O 2.451 0.597 0.863", "H 0.108 2.919 0.977", "H -3.163 2.295 -0.556", "H 1.992 1.454 0.725", "H 0.673 0.446 -1.561", "H 0.314 1.869 -0.963", "H -0.335 -3.011 -2.816", "H -0.618 -0.757 1.269", "H 2.230 -1.147 -1.918", "H -1.473 -2.043 -2.193", "H -1.943 2.343 1.194", "H 1.184 3.789 0.222", "H -1.698 3.539 2.200", "H 1.503 -2.525 2.004", "H 1.544 -0.197 2.002", "H 0.588 -4.103 0.989", "H 2.232 0.064 0.045", "H -2.311 -0.424 -3.110"], "saddle 1": ["O 0.457 2.416 -1.159", "Zn -1.048 1.257 -0.492", "O -3.485 -1.214 -0.420", "O -1.175 1.449 1.478", "O -0.085 -0.518 -0.645", "Zn 1.438 -0.602 0.652", "O 3.140 -1.446 0.201", "O 1.096 0.654 2.288", "O 0.371 -2.163 1.739", "O 2.349 1.231 -0.226", "O 3.234 0.712 -1.264", "O -2.795 1.185 -1.336", "O -2.060 -1.043 1.987", "O 1.233 -0.329 -3.014", "H 0.489 2.425 -2.127", "H -3.249 -0.323 -0.827", "H 1.444 1.834 -0.776", "H 0.182 1.074 2.058", "H 2.023 0.084 -2.610", "H -0.713 -1.242 -0.506", "H -1.793 -0.087 1.896", "H 1.731 1.387 2.267", "H -0.556 -1.808 1.876", "H 0.725 -2.323 2.627", "H 3.004 -2.313 -0.206", "H -3.118 -1.872 -1.029", "H -1.597 2.257 1.800", "H -2.573 -1.207 1.161", "H -2.721 1.198 -2.301", "H 3.393 -0.206 -0.875", "H 0.658 -0.467 -2.219"], "intermediate 1": ["O -2.593 0.749 0.185", "Zn -1.056 0.865 1.376", "O -0.935 1.178 3.273", "O -0.007 2.352 0.314", "O 0.073 -0.750 0.936", "Zn 0.808 -0.613 -0.929", "O 0.196 -2.409 -1.721", "O 2.706 -0.261 -0.772", "O -1.155 -3.087 0.555", "O -1.508 0.681 -2.168", "O -0.092 0.895 -1.874", "O 2.589 1.752 0.907", "O -1.600 -1.615 -3.531", "O 1.759 0.943 3.491", "H -3.099 -0.058 0.356", "H -1.279 2.050 3.512", "H 3.337 2.355 0.791", "H 0.950 2.282 0.563", "H -0.041 1.948 -0.610", "H -0.444 -2.223 -2.465", "H 0.790 -0.831 1.582", "H 3.095 -0.015 -1.624", "H -0.345 -2.832 -1.006", "H -0.781 -2.204 0.833", "H 0.772 1.068 3.447", "H 2.717 1.001 0.237", "H -1.959 0.676 -1.248", "H -1.249 -1.443 -4.419", "H -1.624 -0.726 -3.078", "H 2.083 1.221 2.609", "H -2.111 -2.948 0.479"], "saddle 2": ["O -0.888 -4.694 0.038", "Zn -0.953 -2.780 0.071", "O -2.342 -2.042 1.405", "O -1.866 -1.982 -1.626", "O 0.609 -1.670 0.334", "Zn -0.573 0.918 0.093", "O -0.741 0.300 -1.752", "O -0.872 3.045 -0.191", "O -2.026 0.446 1.309", "O 1.186 1.217 0.998", "O 1.467 0.135 1.938", "O 1.715 -0.686 -2.300", "O 0.845 3.689 1.819", "O 3.176 1.127 -0.724", "H -1.780 -5.057 -0.053", "H -2.195 -2.355 2.310", "H -2.224 -0.997 1.426", "H -1.454 -1.046 -1.763", "H -1.677 -2.486 -2.432", "H -1.148 0.964 -2.326", "H -0.578 3.354 -1.063", "H -0.278 3.492 0.466", "H 1.069 -1.514 -0.508", "H -1.854 0.805 2.191", "H 1.167 -0.667 1.386", "H 0.814 -0.281 -2.189", "H 2.308 -0.076 -1.807", "H 1.634 4.208 1.603", "H 1.098 2.733 1.647", "H 2.438 1.175 -0.039", "H 3.925 0.725 -0.261"], "the products' complex": ["O 3.959 0.645 0.533", "Zn 2.076 0.398 0.364", "O 1.648 -1.530 -0.108", "O 0.942 0.698 2.024", "O 1.119 1.507 -1.050", "Zn -1.710 -0.474 -0.030", "O -1.452 1.093 1.154", "O -0.756 -2.000 0.769", "O -3.446 -0.607 -0.936", "O -1.757 0.410 -2.732", "O -0.739 -0.092 -1.812", "O 1.041 -1.765 -2.754", "O -0.487 3.324 0.162", "O 0.339 -1.703 3.154", "H 4.171 1.578 0.679", "H 0.720 -1.777 0.234", "H 1.586 -1.658 -1.089", "H -0.021 0.894 1.736", "H 0.858 -0.148 2.537", "H -2.120 1.150 1.852", "H 0.638 2.274 -0.641", "H -1.103 -2.858 0.488", "H -4.092 -0.002 -0.544", "H -2.583 0.116 -2.248", "H 0.365 0.936 -1.439", "H 1.618 -1.277 -3.360", "H 0.301 -1.124 -2.517", "H -1.100 3.711 -0.480", "H -0.969 2.528 0.549", "H -0.116 -1.916 2.284", "H 1.073 -2.332 3.219"], "saddle 3": ["O -2.941 0.959 -0.499", "Zn -1.446 0.986 0.729", "O -1.189 1.327 2.599", "O -0.238 2.244 -0.412", "O -0.562 -0.847 0.367", "Zn 0.486 -0.843 -1.483", "O -0.216 -2.627 -2.062", "O 2.272 -0.627 -0.774", "O -1.826 -2.818 -0.268", "O -1.712 0.350 -2.779", "O -0.307 0.652 -2.489", "O 2.345 1.785 0.278", "O 1.693 -1.363 1.803", "O 1.475 1.195 2.882", "H -3.568 0.259 -0.271", "H -1.557 2.185 2.857", "H 3.056 2.336 -0.080", "H 0.712 2.188 -0.135", "H -0.261 1.772 -1.304", "H -0.627 -2.594 -2.938", "H 0.129 -1.100 1.032", "H 2.983 -0.932 -1.354", "H -1.071 -2.807 -1.266", "H -1.233 -1.742 0.182", "H 0.482 1.292 2.801", "H 2.422 0.885 -0.170", "H -2.190 0.572 -1.917", "H 2.087 -1.155 0.919", "H 1.687 -0.499 2.281", "H 1.830 1.541 2.036", "H -2.715 -2.573 -0.564"]}, "run_times": ["search by a learned potential (OrbMol-v2) plus a model of solvation (31 atoms): 865 s on 32 vCPUs (AMD EPYC).", "convergence of saddles, with the descents to their ends, by B3LYP-D4 in C-PCM water, in PySCF, 8 runs (31 atoms): 333 to 1,270 s each on 16 vCPUs (AMD EPYC, Intel Xeon).", "relaxation of the lowest candidates by B3LYP-D4 in C-PCM water, in PySCF, 6 runs (31 atoms): 70 to 804 s each on 16 vCPUs (AMD EPYC, Intel Xeon).", "search by a learned potential (OrbMol-v2) plus a model of solvation, 9 runs (11 to 31 atoms): 84 to 1,569 s each on 16 vCPUs (AMD EPYC).", "vibrations by B3LYP-D4 in C-PCM water, in PySCF, 8 runs (31 atoms): 962 to 2,008 s each on 32 vCPUs (AMD EPYC, Intel Xeon).", "def2-TZVPD single points in PySCF, in four functionals in SMD water, and in ωB97M-V also in C-PCM and a vacuum, 11 runs (31 atoms): 844 to 1,543 s each on 8 vCPUs (AMD EPYC, Intel Xeon).", "relaxation of the lowest candidates by B3LYP-D4 in C-PCM water, in PySCF (19 atoms): 254 s on 8 vCPUs (AMD EPYC).", "vibrations by B3LYP-D4 in C-PCM water, in PySCF (19 atoms): 961 s on 16 vCPUs (AMD EPYC).", "relaxation of the lowest candidates by B3LYP-D4 in C-PCM water, in PySCF, 5 runs (4 to 12 atoms): 19 to 226 s each on 4 vCPUs (AMD EPYC).", "vibrations by B3LYP-D4 in C-PCM water, in PySCF, 5 runs (4 to 12 atoms): 13 to 261 s each on 4 vCPUs (AMD EPYC).", "search by a learned potential (OrbMol-v2) plus a model of solvation, with no result as it stopped with an error: 42 s on 16 vCPUs (Intel Xeon).", "def2-TZVPD single points in PySCF, in four functionals in SMD water, and in ωB97M-V also in C-PCM and a vacuum, 6 runs (4 to 19 atoms): 22 to 429 s each on 4 vCPUs (AMD EPYC, Intel Xeon).", "search by a learned potential (OrbMol-v2) plus a model of solvation (4 atoms): 60 s on 4 vCPUs (AMD EPYC)."]}